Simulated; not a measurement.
{"material": "amorphous Si₆₅Al₃₀B₅ oxynitride with 56% N", "nominal_atomic_percent": {"Al": 12.37, "B": 2.06, "N": 32.91, "O": 25.86, "Si": 26.8}, "how_its_cells_were_made": "The learned potential PET-MAD-S 1.6 cooled 6 melts of about 97 atoms (starting temperature 3900 to 4400 K) at 110 to 120 K/ps, with its pressure corrected to DFT's, to 45% of their starting temperature, and then to 300 K in a few ps. VASP, in r²SCAN+rVV10 without spin, then relaxed each glass's atoms and volume at 0 K. Springs kept the hot anions from pairing. So fast a quench leaves more disorder than a real glass has, and the composition may really crystallise or unmix.", "caution": "Some of these results are doubtful; see the notes after them.", "cell": "Number 5 of 6. One cell's values scatter about the glass's.", "atoms_in_the_cell": {"Al": 12, "B": 2, "N": 32, "O": 25, "Si": 26}, "structure": {"method": "A learned potential's quench, last relaxed in r²SCAN+rVV10 by our DFT code.", "cubic_cell_side_angstrom": 10.282, "positions_angstrom": {"Al": [[7.84, 1.37, 0.27], [3.71, 6.13, 6.73], [2.92, 9.02, 8.16], [3.25, 4.66, 3.95], [0.17, 1.25, 4.1], [0.09, 8.99, 8.8], [7.95, 9.96, 3.2], [5.31, 3.02, 9.79], [3.82, 5.58, 0.93], [7.87, 9.13, 10.14], [2.29, 3.15, 0.34], [8.54, 7.52, 6.61]], "B": [[0.56, 6.71, 5.68], [8.22, 1.01, 7.88]], "N": [[6.21, 8.39, 9.59], [3.65, 9.75, 9.69], [4.54, 1.35, 3.1], [6.79, 8.22, 6.64], [4.8, 0.09, 6.44], [1.69, 6.72, 6.35], [9.77, 6.15, 2.42], [9.71, 8.89, 7.06], [9.14, 2.83, 4.77], [6.66, 4.41, 4.04], [6.25, 9.8, 4.38], [3.55, 8.81, 4.14], [8.53, 3.73, 2.17], [1.78, 7.78, 9.0], [7.78, 0.55, 6.53], [1.42, 2.93, 9.06], [0.9, 0.26, 9.46], [5.32, 9.46, 1.81], [2.03, 6.07, 0.99], [5.43, 2.42, 5.55], [7.08, 1.58, 3.27], [2.72, 5.11, 8.01], [9.26, 8.0, 9.88], [6.13, 1.88, 0.62], [2.58, 1.56, 1.16], [8.04, 0.35, 9.1], [4.33, 5.07, 5.37], [7.78, 6.43, 8.14], [9.25, 2.09, 7.83], [9.55, 6.77, 5.2], [2.07, 9.02, 1.43], [1.84, 0.53, 3.67]], "O": [[9.27, 10.16, 4.42], [6.72, 4.35, 6.72], [0.28, 1.12, 5.97], [5.33, 6.22, 7.94], [1.8, 5.53, 3.61], [8.83, 5.27, 0.09], [9.44, 2.31, 0.14], [4.04, 7.33, 0.43], [2.67, 3.11, 3.46], [0.79, 3.68, 6.55], [8.33, 8.23, 3.15], [5.08, 2.19, 8.31], [0.9, 3.87, 1.5], [10.03, 1.55, 2.45], [5.72, 7.23, 3.63], [6.96, 5.92, 1.83], [3.03, 2.47, 6.83], [4.47, 5.26, 2.56], [3.89, 3.96, 0.23], [0.81, 8.21, 3.63], [6.42, 4.31, 9.43], [3.94, 7.96, 6.92], [2.3, 9.76, 6.69], [7.95, 10.18, 1.36], [10.28, 5.88, 8.38]], "Si": [[9.63, 7.42, 3.57], [9.36, 10.2, 6.08], [2.06, 3.56, 7.61], [2.88, 1.62, 2.88], [7.89, 3.14, 3.66], [5.72, 4.1, 5.45], [3.56, 9.25, 5.84], [9.86, 2.87, 1.64], [2.28, 7.63, 0.42], [5.16, 8.76, 3.44], [5.99, 5.71, 3.12], [6.35, 7.57, 8.12], [9.08, 6.46, 9.31], [6.61, 5.12, 8.1], [1.04, 5.48, 2.21], [6.45, 9.79, 6.15], [9.85, 2.66, 6.29], [4.87, 8.85, 0.23], [2.03, 9.2, 3.2], [8.47, 5.35, 1.65], [4.51, 1.79, 6.88], [2.27, 0.12, 0.3], [1.51, 6.31, 8.02], [5.71, 0.99, 1.92], [0.16, 1.8, 9.09], [5.72, 1.31, 4.31]]}}, "density": {"method": "The volume that VASP's r²SCAN+rVV10 gave after the learned potential's quench.", "known_error": "It was 4% from the measured density (root mean square) in 45 oxide glasses and dense films.", "g_per_cm3": 2.94}, "thermal_conductivity": {"method": "Calculated by the harmonic theory of Allen and Feldman, in r²SCAN+rVV10 without spin, by our plane-wave PAW DFT code. That relaxed the cell's atoms again at its volume, to 0.003 eV/Å, and found its force constants by perturbation theory, at 500 eV and Γ. They were interpolated to 4×4×4 wavevectors, with the long-ranged forces of the Born charges. A mode's diffusivity sums its couplings to the others by the heat flux, and we gave that sum's delta function a Gaussian's standard deviation of 1.8 meV, which is four spacings of the lower half of the modes. The modes have Bose–Einstein statistics, and the structure is frozen at every temperature. Anharmonicity, the long free paths of sound waves, any electrons' heat and a film's interfaces are left out.", "known_error": "It usually reads low, and it failed its check on films. For about 55 bulk oxide glasses at room temperature, it gave a median 0.8 of the measured value, and 0.65 to 1.1 for eight in ten. About a quarter of those were measured as diffusivities, which we multiplied by our own heat capacities. For 19 oxide and nitride films the median was 0.8 too, but that range was 0.5 to 1.6, and it predicted the changes between one laboratory's films no better than assuming none. In–Zn and In–Ga–Zn oxides read 0.45 to 0.75, and no oxide of Hf or Zr could be checked. Other temperatures are nearly unchecked, and the cold values can be much lower still, as Si₃N₄'s was at 100 K.", "cautions": ["Some of these results are doubtful; see the notes after them."], "at_300_k_w_per_m_k": 1.3, "along_x_y_and_z_at_300_k_w_per_m_k": [1.23, 1.28, 1.38], "by_temperature_w_per_m_k": {"100 K": 0.501, "150 K": 0.791, "200 K": 1.01, "250 K": 1.17, "300 K": 1.3, "400 K": 1.46, "500 K": 1.56, "600 K": 1.62}, "notes_on_the_results": {"cautions": ["In this cell, halving or doubling the Gaussian changes the value at 100 K by 15%."]}}, "dielectric_response": {"method": "Perturbation theory in r²SCAN+rVV10 by our DFT code, on a shifted 2×2×2 mesh, with the ions' part from the harmonic modes at Γ. One soft mode can dominate that part in a cell.", "known_error": "These weren't themselves checked against measurements. In 356 oxide cells both constants were a median 2% above those of a method in VASP, whose static constant erred by about 25% against measured oxides. That one was 1.6 to 1.8 times too high for five of nine films with much La or Zr, and only 0.4 to 0.6 of the four highest measured constants, those of Nb₂O₅, SrTa₂O₆, LaLuO₃ and a bismuth borate.", "electronic_dielectric_constant": 3.4, "static_dielectric_constant": 7.56, "mean_born_charges_e": {"Al": 2.79, "B": 1.9, "N": -2.28, "O": -1.93, "Si": 3.24}}, "notes_on_the_results": {"caution": ["In this cell, as last relaxed in r²SCAN+rVV10 by our DFT code, boron has only two neighbours within 2 Å at 1 of 2 sites. The learned potential's fast quench often leaves such atoms, which a real glass needn't have. In r²SCAN+rVV10, cells with them typically have a harmonic mode at 1,800 to 2,100 cm⁻¹, which cells without them lack."]}, "run_times": ["r²SCAN+rVV10 relaxation, perturbation theory with a field and Allen–Feldman sums in our DFT code (97 atoms): 311 s on 16 vCPUs (AMD EPYC)."]}